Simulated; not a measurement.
{"formula": "CaIr2GaAs", "space_group": "P4/nmm", "property": "Mössbauer parameters", "of": {"nucleus": "193Ir"}, "method": {"name": "r²SCAN", "program": "dft", "known_error": "These runs use's own PAW data, which differ from the ground state's."}, "notes": ["Spin–orbit coupling is left out, which can move the gradients at and beside Ir. In our tests it moved some heavy elements' by next to nothing, and Bi's in Bi₂Se₃ by over half."], "caution": "Some of these results are doubtful; see the notes after them.", "values": {"sites": {"Ir1": {"isomer_shift_mm_per_s": -1.02, "quadrupole_splitting_mm_per_s": 0.24, "Vzz_1e21_V_per_m2": 1.58, "asymmetry": 0, "Vzz_axis": "along c"}, "Ir2": {"isomer_shift_mm_per_s": 0.88, "quadrupole_splitting_mm_per_s": -2.07, "Vzz_1e21_V_per_m2": -13.5, "asymmetry": 0, "Vzz_axis": "along c (towards a neighbouring As)"}}, "mean_isomer_shift_mm_per_s": -0.07}, "structure": {"origin_choice": 2, "cell": {"a": 4.084, "c": 10.655}, "sites": [["Ca", "2c", 0.25, 0.25, 0.2518], ["Ir", "2a", 0.75, 0.25, 0], ["Ir", "2c", 0.25, 0.25, 0.6401], ["Ga", "2b", 0.75, 0.25, 0.5], ["As", "2c", 0.25, 0.25, 0.8671]], "relaxed_in": "r²SCAN", "starting_structure": "a guess, made by putting other elements into another crystal's structure, and relaxing or resizing it with learned potentials"}, "ground_state": {"method": "r²SCAN", "program": "dft", "energy_above_hull_meV_per_atom": 10, "magnetic_order": "none"}, "notes_on_the_results": {"notes": ["The parameters are for atoms at rest. Velocities are for the γ ray of 73 keV. The splitting has the sign of eQVzz, for the ground level's tabulated quadrupole moment Q of +751 mb (Stone, IAEA, INDC(NDS)-0833, 2021). A site's number counts its element's sites in the structure's order.", "At Ir1, a coarser mesh of k-points changes the quadrupole splitting by 0.01 mm/s.", "By Löwdin's projections in the DFT code, Ir1's d orbitals hold 8.12 electrons, and dxy + dx²−y² − (dxz + dyz)/2 − dz² is −0.18, with z along the axis of Vzz; Ir2's d orbitals hold 8.25 electrons, and dxy + dx²−y² − (dxz + dyz)/2 − dz² is +0.17, with z along the axis of Vzz. These counts move charge from anions to cations, so they compare only between sites with like neighbours, and to about 0.03 electron. A positive imbalance makes Vzz more positive, but uneven p orbitals, which aren't counted, often outweigh it.", "The isomer shift is against Ir metal, from the density at the nucleus by a straight line that is fitted to the measured shifts of 7 sites. So few sites make the known error itself unsure, and five of them are complex ions, which we calculated in salts of our own choice."]}, "run_times": {"this_property": ["r²SCAN single point with electric field gradients (10 atoms, 2,250 k-points): 2.8 min on 4 vCPUs (Intel Xeon).", "r²SCAN single point with electric field gradients on a coarser k-mesh as a check (10 atoms, 1,024 k-points): 82 s on 4 vCPUs (Intel Xeon).", "r²SCAN single point (10 atoms, 486 k-points): 26 s on 4 vCPUs (AMD EPYC).", "Together these used 18 vCPU-minutes."]}}